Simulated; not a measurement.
{"formula": "Li3PrSb2", "space_group": "P-3m1", "property": "Seebeck coefficient against doping and temperature", "of": {"carriers": "electrons"}, "method": {"name": "Boltzmann equation at a constant relaxation time, on r²SCAN's bands with spin–orbit coupling", "program": "VASP 6.6.1 and BoltzTraP2 26.3.1", "known_error": "In our tests on six undoped semimetals at 300 K, it had the wrong sign in four, and missed the measured coefficients by 9 to 177 μV/K. In later tests with our DFT code on ScAs and WSi₂, whose bands overlap by over 1 eV, it had the right signs, and missed their small coefficients by up to 7 μV/K. Our only test on a doped crystal whose bands overlap by over 0.1 eV in r²SCAN was Cu₃SbSe₄, which is really a semiconductor, and there it missed measured coefficients by up to 340 μV/K."}, "notes": ["The bands are VASP's, with its own PAW files, since our DFT code can't give spin–orbit coupling with the PAW files that we made to hold 4f in the core. So their gap without the coupling can differ from the ground state's.", "BoltzTraP2 interpolated the bands from 466 k-points that symmetry leaves distinct, and misses further points near the edges by about 1 meV.", "Each mass is that of one parabolic band with as many electrons and the same conductivity or Seebeck coefficient. Those are of the electrons alone, and count the undoped crystal's own among them.", "The values without an axis are for grains of all orientations side by side.", "While one sign of carrier conducts, the coefficient depends on how the relaxation time changes with energy, and not on its length. The second set of values has scattering in proportion to the density of states, which in doped crystals missed measurements by more, nearly always falling short, and sometimes had the wrong sign. Among undoped semimetals it had the measured sign in CoSi, NbP, NbAs, TaAs and ScAs, but on r²SCAN's bands not in Fe₂VAl.", "Doping only moves the Fermi level in the static crystal's bands, which is crude at 10²¹ per cm³. Phonon drag and polarons are left out, and whether the crystal can be so doped or so heated isn't calculated.", "The remaining notes are on the crystal's structure and ground state.", "Pr is calculated as trivalent, with its 4f electrons held in the core, so their moment and levels are left out. Its PAW file is pslibrary's, regenerated with an added f projector that was set by agreement with VASP.", "The ground state's values with spin–orbit coupling are our DFT code's without it, plus the changes that VASP finds in r²SCAN, since our DFT code can't add it with our PAW files that hold 4f electrons in the core."], "caution": "Some of these results are doubtful; see the notes after them.", "structure": {"cell": {"a": 4.608, "c": 7.397}, "sites": [["Li", "1a", 0, 0, 0], ["Li", "2d", "1/3", "2/3", 0.1442], ["Pr", "1b", 0, 0, 0.5], ["Sb", "2d", "1/3", "2/3", 0.7574]], "relaxed_in": "r²SCAN", "starting_structure": "a calculated one from the Materials Project"}, "values": {"net_doping_per_cm3": [1e+18, 1e+19, 1e+20, 1e+21], "seebeck_coefficient_microvolt_per_K": {"300 K": [-40, -48, -69, -38], "600 K": [-37, -46, -95, -72], "900 K": [-32, -38, -89, -100]}, "seebeck_coefficient_with_scattering_by_density_of_states_microvolt_per_K": {"300 K": [32, 26, -20, 0], "600 K": [33, 31, 4, -15], "900 K": [34, 33, 19, -28]}, "seebeck_coefficient_by_axis_microvolt_per_K": {"a": {"300 K": [-87, -92, -86, -42], "600 K": [-88, -97, -130, -79], "900 K": [-80, -88, -134, -110]}, "c": {"300 K": [15, 10, -26, -12], "600 K": [34, 29, -13, -27], "900 K": [50, 47, 16, -40]}}, "conductivity_over_relaxation_time_1e18_per_ohm_m_s": {"300 K": [6.7, 7.0, 12, 61], "600 K": [9.6, 9.8, 13, 60], "900 K": [14, 14, 16, 59]}, "conductivity_over_relaxation_time_by_axis_1e18_per_ohm_m_s": {"a": {"300 K": [5.5, 6.0, 12, 79], "600 K": [8.4, 8.7, 14, 78], "900 K": [13, 13, 17, 77]}, "c": {"300 K": [9.2, 9.1, 9.9, 26], "600 K": [12, 12, 12, 24], "900 K": [16, 15, 14, 23]}}, "undoped_seebeck_coefficient_microvolt_per_K": {"300 K": -39, "600 K": -36, "900 K": -31}, "undoped_seebeck_coefficient_with_scattering_by_density_of_states_microvolt_per_K": {"300 K": 32, "600 K": 33, "900 K": 34}, "undoped_seebeck_coefficient_by_axis_microvolt_per_K": {"a": {"300 K": -87, "600 K": -87, "900 K": -79}, "c": {"300 K": 16, "600 K": 34, "900 K": 50}}, "undoped_conductivity_over_relaxation_time_1e18_per_ohm_m_s": {"300 K": 6.7, "600 K": 9.6, "900 K": 14}, "undoped_conductivity_over_relaxation_time_by_axis_1e18_per_ohm_m_s": {"a": {"300 K": 5.4, "600 K": 8.4, "900 K": 13}, "c": {"300 K": 9.2, "600 K": 12, "900 K": 16}}, "undoped_carriers_of_each_sign_per_cm3": {"300 K": 3.2e+19, "600 K": 5.3e+19, "900 K": 8.5e+19}, "fermi_level_above_the_conduction_band_bottom_eV": {"300 K": [0.03, 0.04, 0.1, 0.34], "600 K": [0.01, 0.02, 0.08, 0.32], "900 K": [-0.01, 0.0, 0.05, 0.3]}, "conductivity_mass_in_electron_masses": {"300 K": [0.28, 0.29, 0.31, 0.46], "600 K": [0.33, 0.33, 0.34, 0.47], "900 K": [0.37, 0.37, 0.38, 0.49]}, "seebeck_mass_in_electron_masses": {"300 K": [0.77, 0.77, 0.8, 1.3], "600 K": [0.84, 0.85, 0.87, 1.3], "900 K": [0.95, 0.95, 0.98, 1.3]}, "highest_power_factor_over_relaxation_time_1e10_W_per_m_K2_s": {"300 K": 8.8, "600 K": 31, "900 K": 59}, "doping_at_that_power_factor_per_cm3": {"300 K": 1e+21, "600 K": 1e+21, "900 K": 1e+21}, "seebeck_coefficient_at_that_power_factor_microvolt_per_K": {"300 K": -38, "600 K": -72, "900 K": -100}, "with_a_coefficient_of_at_least_100_microvolt_per_K": {"highest_power_factor_over_relaxation_time_1e10_W_per_m_K2_s": {"600 K": 24}, "doping_at_that_power_factor_per_cm3": {"600 K": 3e+20}, "seebeck_coefficient_at_that_power_factor_microvolt_per_K": {"600 K": -101}}, "overlap_of_these_bands_eV": 0.16}, "ground_state": {"method": "r²SCAN", "program": "our DFT code", "energy_above_hull_meV_per_atom": 0, "magnetic_order_without_4f_moments": "none"}, "notes_on_the_results": {"notes": ["The undoped crystal's own electrons and holes change the coefficient by 10 μV/K or more up to 10²⁰ per cm³ at 300 K, up to 10²⁰ at 600 K and up to 10²⁰ at 900 K, and the second set's often at heavier doping and lower temperature too. Those values hang on the overlap, and on giving electrons and holes the same relaxation time. r²SCAN can close a real gap. In our DFT code and without spin–orbit coupling, HSE06 gives these bands a gap of 0.07 eV.", "The bands have an overlap of 0.16 eV, against a gap or overlap of under 0.05 eV without spin–orbit coupling. A narrow gap or an overlap can change much with the method, and these results with it. The 4f electrons of Pr are held in the core. That leaves out their moments, which would scatter the carriers, and their levels, which may lie in the gap and trap them.", "Within 0.3 eV of their bottom, the conduction bands have minima at L (3 valleys). Valleys with a barrier of under 15 meV between them count as one.", "If the real crystal has a gap, even HSE06 may leave it too narrow or closed, since the structure was relaxed without one, which can move the bonds that set it.", "The undoped values hang on the overlap, and the coefficient above all on the assumption that electrons and holes have the same relaxation time. At 300, 600 and 900 K the two sets disagree even in its sign, so the bands alone don't settle it.", "The highest power factor is sought among the dopings of 10¹⁷ to 10²¹ per cm³ that give the coefficient the carriers' own sign, and leave the Fermi level within 0.5 eV of the overlap. At 300, 600 and 900 K it is still rising at one of those limits. At 300 and 600 K its coefficient is under 100 μV/K in size, so the carriers' own conduction of heat would leave a poor thermoelectric.", "The remaining notes are on the crystal's structure and ground state.", "The ground state's bands, in r²SCAN, touch or overlap only slightly, and that functional can close a real gap."]}, "run_times": {"this_property": ["VASP, r²SCAN single point, 3 runs (6 atoms): from 54 s (48 k-points, light settings) to 3.1 min (450 k-points) on 4 vCPUs (AMD EPYC), summing to 5.7 min.", "VASP, r²SCAN single point with band energies (6 atoms, 240 k-points, bands at 516 k-points): 6.9 min on 16 vCPUs (AMD EPYC).", "VASP, r²SCAN+SOC single point with band energies, 4 runs (6 atoms, 196 k-points): from 10 min (bands at 40 k-points) to 20 min (bands at 250 k-points) on 16 vCPUs (AMD EPYC), summing to 58 min.", "BoltzTraP2, band interpolation and Boltzmann transport (6 atoms, 6 bands, 466 irreducible k-points): 33 s on 4 vCPUs (AMD EPYC).", "BoltzTraP2, band interpolation and search for valleys (6 atoms, 6 bands, 466 irreducible k-points): 22 s on 4 vCPUs (AMD EPYC).", "Together these used 18 vCPU-hours."]}}